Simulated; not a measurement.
{"formula": "MgSnSb2", "space_group": "I-42d", "property": "point defect", "of": {"defect": "interstitial H"}, "method": {"name": "HSE06 supercell at one k-point, with the atoms held where r²SCAN+rVV10 left them after a search in PBEsol, and corrected for its size", "program": "VASP 6.6.1, with our DFT code for the band gap and the permittivities, and pydefect 0.10.1 for the correction", "known_error": "Hydrogen's levels were 0.09 eV from measured ones on average in eight semiconductors."}, "notes": ["Charges from +1 to −1 were calculated, in a supercell of 48 atoms whose images lie 12.2 Å apart. There, at one mean-value k-point, away from Γ, VASP relaxed ten defect structures with PBEsol, and then, with r²SCAN+rVV10, the best at each charge that the defect held. A relaxation stops, often at its first step in the second functional, once it is predicted to gain under 4 meV more in the first or 8 meV in the second, and that gain is counted. One that runs out of steps may have up to 50 meV left. The size correction (after Kumagai and Oba) uses a static permittivity of 13.3 to 14.1 by axis.", "Only its likeliest places were calculated, so a lower one may have been missed. Only the nearest neighbours are listed, so longer bonds may be left out.", "The remaining notes are on the crystal's structure and ground state.", "Without spin–orbit coupling, a narrow gap in r²SCAN+rVV10 of a compound of Sb, Te, Hg or Tl can be too wide as well as too narrow.", "With spin–orbit coupling a gap in r²SCAN+rVV10 is usually too narrow, so it needn't be nearer the real one than the gap without."], "caution": "Some of these results are doubtful; see the notes after them.", "values": {"host_band_gap_eV": 1.02, "stable_charges": null, "transition_levels": [{"charges": "+1/-1", "above_valence_band_eV": null, "below_conduction_band_eV": null}]}, "structure": {"cell": {"a": 6.538, "c": 12.842}, "sites": [["Mg", "4a", 0, 0, 0], ["Sn", "4b", 0, 0, 0.5], ["Sb", "8d", 0.249, 0.25, 0.125]], "relaxed_in": "r²SCAN+rVV10", "starting_structure": "a calculated one, made by putting other elements into a structure from the Materials Project or the Crystallography Open Database and relaxing it with the learned potential PET-OMat"}, "ground_state": {"method": "r²SCAN+rVV10", "program": "our DFT code", "energy_above_hull_meV_per_atom": 22, "magnetic_order": "none"}, "notes_on_the_results": {"notes": ["VASP then ran HSE06 on three of the defect's structures and on the perfect cell, with the atoms held. Those are the states that were stable in r²SCAN or might become so, and the hybrid hasn't tested any other charge. The valence-band top is the perfect cell's highest level, moved by r²SCAN's step from its k-point to the true top, and the gap of 1.0 eV is HSE06's by our DFT code. These values leave out spin–orbit coupling, which narrows the ground state's gap by 0.18 eV.", "As the Fermi level rises through the gap, the defect's charge seems to go from +1 to −1. (+1/−1) isn't settled: at a charge of 0, the search for a trapped electron found only one that has at most a quarter of its orbital on any one atom, and whose depth this method can't give. Whatever that state's energy, the charges +1 and −1 cross 0.81 eV above the valence-band top and 0.21 eV below the conduction-band bottom, so the donor level is at least that deep. The charge of −1 may not be stable at all, since the state at a charge of 0 may lie lower.", "Counting from the valence-band top, the study from r²SCAN+rVV10's energies, in the same gap, has (+1/−1) unsettled at 0.63 eV.", "At a charge of +1, it has 1 Sb at 1.77 Å and 1 Mg at 2.04 Å. At a charge of −1, it has 2 Mg at 1.90 Å, and 2 Mg atoms have moved 0.7 Å towards it.", "These further numbers aren't settled. By HSE06's own states, at +1, 0 and −1, (+1/0) lies 0.20 eV inside the conduction band."]}, "run_times": {"this_property": ["Our DFT code, r²SCAN single point, 2 runs (8 atoms): 6 s (32 k-points) and 10 s (147 k-points) on 4 vCPUs.", "Our DFT code, r²SCAN single point with band energies, 3 runs (8 atoms, 75 k-points): from 5 s (bands at 4 k-points) to 23 s (bands at 61 k-points) on 4 vCPUs, summing to 37 s.", "Our DFT code, HSE06 single point with band energies (8 atoms, 75 k-points, bands at 2 k-points): 45 s on 16 vCPUs (AMD EPYC).", "Our DFT code, r²SCAN DFPT Γ-point phonons, permittivity and Born charges with their ground state (8 atoms, 75 k-points, further k-points of its own for the field's response): 1.9 min on 4 vCPUs (AMD EPYC 9R45).", "pydefect, finite-size charge corrections, 19 runs: 2 to 3 s each on 4 vCPUs, summing to 44 s.", "Its runs, timed or not, include those on the perfect crystal, and the semilocal search for the defect's structures."]}}